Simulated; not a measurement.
{"case": "B in place of Si at the interface of TiC(111) on 4H-SiC(0001)", "method": "The results below are calculated by density functional theory, and not measured. Each follows the name of its functional. The learned potential PET-MAD relaxed 80 starting structures. From its lowest and displacements of the best, r²SCAN in our DFT code (PAW, 500 eV, Gaussian smearing of 0.1 eV) relaxed 13 to 0.02 eV/Å on a shifted 4×4 k-mesh, and gave the listed sites' values on 8×8. The slab has a dipole correction. Its two ends are held, at the distance that PET-MAD's relaxation or else the clean cell gave, unless r²SCAN's stress across it was over 0.3 GPa and so reset that. HSE06, also in our DFT code, ran on the whole cell at r²SCAN's structures. Its value is its difference from r²SCAN on 5×5, added to r²SCAN's. Taking that on 4×4 instead moves the energies and shifts that are given by up to 0.02 eV. For 3 of HSE06's sites our DFT code warned that a state with a gap or unpaired electrons might lie lower, which wasn't pursued. Band edges are the bulk crystal's in the same functional, placed in the cell by the potential at its atoms. For the lower density, only each region's lowest site, and any undistorted rival of a distorted one, were relaxed again by r²SCAN in a wider cell, with spin where they had it and values on 3×3. The meshes leave a change of under about 0.03 eV between the densities unresolved. A site has spin only where a moment is given. Nothing has spin–orbit coupling.", "check_against_measurements": "Too few measurements were found to check this method on compounds: r²SCAN missed 5 measured shifts of the barrier, all but one by hydrogen at an unknown density, by 0.06 eV (root mean square), against 0.14 eV for guessing no change. At contacts on Si and Ge the same method failed its checks of both segregation energies and shifts. No measurement tested a segregation or partition energy at a contact on a compound, which site is lowest, the barriers themselves, or any value in HSE06 or at the lower density.", "numerical_checks": "In 24 cases at contacts, r²SCAN single points in VASP came within 0.08 eV of our DFT code's for one segregation energy each and any shift, and a finer k-mesh moved those by up to 0.04 eV. A longer search found no lower site for that energy but for a form of Se in Si that only a dense sheet can take. A slab thinner by a fifth moved four dopants' energies at one contact by up to 0.07 eV from the semiconductor's interior and 0.13 eV from the metal's.", "limits": "This is one ordered interface at 0 K, with one dopant atom in each cell. It has no steps, dislocations, vacancies, clusters or second phases, which can dominate a real sample, and nothing tests whether so much of the dopant would dissolve.", "interface": "Calculated figures here are r²SCAN's, unless another method is named. TiC (rock salt, space group Fm-3m, with a = 4.33 Å before straining) is laid with its (111) face on 4H-SiC(0001), and its [−1 0 1] direction along the semiconductor's [1 1 −2 0]. The semiconductor has r²SCAN's own lattice, and the contact is strained to fit it, by +0.6% both along that direction and across it. That leaves it under a mean tension of 2.2 GPa, which a relaxed film lacks. That stress lowers a dopant's energy inside the contact by about 0.07 eV for each 5 Å³ that it adds, and does the opposite for one that shrinks the crystal. This orientation was picked because it fits a small cell, and needn't be the one in which a real film grows. The 4H-SiC ends in a plane of 4 Si. The next plane has 4 Ti, and the one over it 4 C. The bonds from the semiconductor to the contact, up to 1.2 times the sum of the covalent radii, are 12 Si–Ti of 2.71 Å and 4 C–Ti of 2.68 Å. The slab has 23 Å of the semiconductor under 16 Å of the contact. The contact's far face is held on the strained crystal's sites, and is bare. Hydrogen closes every bond of the semiconductor's far face. A thick or doped crystal would screen the semiconductor's polarisation, but this slab doesn't, so an electron's energy falls by 0.025 eV for each Å of depth. The learned potential PET-MAD searched over where the contact begins and how the two lie, and r²SCAN relaxed 3 of its lowest structures. The lowest of those was taken, with chemical potentials in the middle of their range. Short anneals with that potential then found no lower arrangement of the same atoms. The search may have missed a lower structure, and kept only abrupt ones, so any mixing or further reaction of the two crystals is left out. The structure wasn't compared with a measured one.", "definitions": "The segregation energy is that of the cell with B on the lowest site found at the interface, less that with it on the lowest found in one side's interior, both in place of Si. It is negative where the dopant prefers the interface, which reaches from about 3.7 Å under the boundary to 4.1 Å over it. The boundary is the height at which 4H-SiC, below, meets TiC. The energies in sites count from that lowest site at the interface. Every cell is neutral and has one dopant, so in an interior too the dopants form a sheet. Its carriers can pass to the other side, 1 to 2 nm away, so that reference isn't a bulk crystal's at a set Fermi level. The shift is the doped cell's barrier for electrons less the clean cell's, from the electrostatic potential at the deep atoms of each side, so that it includes any band bending in the first 1 to 2 nm. The barrier for holes changes by as much the other way. A barrier lies between the Fermi level and a band edge of bulk 4H-SiC, and is negative where the Fermi level is in that band. B was also tried in place of Ti, with DFT only where the potential put that near the lowest. Sites that replace different atoms are compared at the chemical potentials that the crystals SiC and TiC set. It wasn't tried in place of C or as an interstitial, where it may lie lower.", "warnings": ["Inside 4H-SiC the dopant trades some charge with TiC, which lowers that reference by an amount that depends on its depth and density.", "Some of these results are doubtful; see the notes after them."], "dopant_density_in_1e14_per_cm2": 3.05, "segregation_energy_eV": {"from the interior of 4H-SiC": {"r2SCAN": -1.87, "HSE06": -2.12}}, "electron_barrier_shift_eV": {"r2SCAN": -0.14, "HSE06": -0.17}, "lowest_site_at_the_interface": {"relaxed_in": "r2SCAN", "place": "the first atomic layer of 4H-SiC", "sort": "in place of Si", "height_over_the_boundary_A": -1.1, "neighbours": "3 C at 1.71 Å and 3 Ti at 2.70 Å", "replaces_atom": 48}, "barriers_eV": {"r2SCAN": {"clean": {"for electrons": 1.07, "for holes": 1.53}, "doped": {"for electrons": 0.93, "for holes": 1.67}}, "HSE06": {"clean": {"for electrons": 1.27, "for holes": 1.87}, "doped": {"for electrons": 1.1, "for holes": 2.04}}}, "at_a_lower_density_in_r2SCAN": {"dopant_density_in_1e14_per_cm2": 0.76, "segregation_energy_eV": {"from the interior of 4H-SiC": -1.03}, "electron_barrier_shift_eV": -0.09, "neighbours_at_the_interface": "3 C at 1.66 Å and 3 Ti at 2.84 to 2.85 Å"}, "sites": [{"relaxed_in": "r2SCAN", "place": "the interior of 4H-SiC", "sort": "in place of Si", "height_over_the_boundary_A": -13.6, "neighbours": "4 C at 1.73 to 1.82 Å", "replaces_atom": 38, "counts_as_the_interface": false, "energy_eV": {"r2SCAN": 1.99}, "raises_the_upper_ends_levels_against_the_lowers_by_eV": {"r2SCAN": -1.99}}, {"relaxed_in": "r2SCAN", "place": "the interior of 4H-SiC", "sort": "in place of Si", "height_over_the_boundary_A": -11.1, "neighbours": "4 C at 1.75 to 1.79 Å", "replaces_atom": 40, "counts_as_the_interface": false, "energy_eV": {"r2SCAN": 1.87, "HSE06": 2.12}, "raises_the_upper_ends_levels_against_the_lowers_by_eV": {"r2SCAN": -1.92}}, {"relaxed_in": "r2SCAN", "place": "the fifth atomic layer of 4H-SiC", "sort": "in place of Si", "height_over_the_boundary_A": -6.1, "neighbours": "4 C at 1.77 to 1.82 Å", "replaces_atom": 44, "counts_as_the_interface": false, "energy_eV": {"r2SCAN": 1.42}, "raises_the_upper_ends_levels_against_the_lowers_by_eV": {"r2SCAN": -1.74}}, {"relaxed_in": "r2SCAN", "place": "the third atomic layer of 4H-SiC", "sort": "in place of Si", "height_over_the_boundary_A": -3.6, "neighbours": "4 C at 1.76 to 1.81 Å", "replaces_atom": 46, "counts_as_the_interface": true, "energy_eV": {"r2SCAN": 1.01, "HSE06": 1.07}, "electron_barrier_shift_eV": {"r2SCAN": 0.89, "HSE06": 0.96}}, {"relaxed_in": "r2SCAN", "place": "the first atomic layer of 4H-SiC", "sort": "in place of Si", "height_over_the_boundary_A": -1.1, "neighbours": "3 C at 1.71 Å and 3 Ti at 2.70 Å", "replaces_atom": 48, "counts_as_the_interface": true, "energy_eV": {"r2SCAN": 0.0, "HSE06": 0.0}, "electron_barrier_shift_eV": {"r2SCAN": -0.14, "HSE06": -0.17}}], "change_in_an_electrons_potential_energy": {"about": "In r²SCAN, with the dopant on that lowest site: the median over the other atoms in slices of 4 Å, against the deep atoms of 4H-SiC.", "height_over_the_boundary_A": [-24, -22, -18, -14, -10, -6, -2, 2, 6, 10, 14, 17], "eV": [0.01, 0.0, 0.0, 0.0, 0.0, 0.0, -0.06, 0.05, 0.09, 0.13, 0.15, 0.15]}, "structures": {"about": "Cartesian positions in Å, both relaxed in r²SCAN. The doped one has the lowest site at the interface, and began from PET-MAD's relaxed structure. Atoms count from 1.", "cell": [[6.1552, 0.0, 0.0], [-3.0776, 5.3306, 0.0], [0.0, 0.0, 55.4776]], "boundary_z": 31.88, "held_atoms": [1, 2, 9, 10, 17, 18, 25, 26, 33, 34, 35, 36, 118, 119, 125, 126, 132, 133, 139, 140], "clean": ["C -0.002 3.590 7.600", "Si 1.537 4.479 8.190", "C 1.535 4.480 10.076", "Si -0.004 0.038 10.712", "C -0.007 0.039 12.604", "Si 1.532 4.482 13.233", "C 1.530 4.483 15.118", "Si -0.009 3.595 15.754", "C 1.537 0.925 7.600", "Si 3.076 1.813 8.190", "C 3.074 1.815 10.076", "Si -1.543 2.703 10.712", "C -1.545 2.705 12.604", "Si 3.071 1.816 13.233", "C 3.069 1.817 15.118", "Si 1.530 0.929 15.754", "C 3.076 3.590 7.600", "Si -1.540 4.479 8.190", "C -1.543 4.480 10.076", "Si 3.073 0.038 10.712", "C 3.071 0.039 12.604", "Si -1.546 4.482 13.233", "C -1.548 4.483 15.118", "Si 3.068 3.595 15.754", "C 4.615 0.925 7.600", "Si -0.002 1.813 8.190", "C -0.004 1.815 10.076", "Si 1.535 2.703 10.712", "C 1.532 2.704 12.604", "Si -0.007 1.816 13.233", "C -0.009 1.817 15.118", "Si 4.607 0.929 15.754", "H -0.002 3.590 6.500", "H 1.537 0.925 6.500", "H 3.076 3.590 6.500", "H 4.615 0.925 6.500", "C -0.011 3.596 17.646", "Si 1.527 4.484 18.274", "C 1.525 4.486 20.159", "Si -0.014 0.044 20.794", "C -0.017 0.045 22.686", "Si 1.522 4.487 23.314", "C 1.520 4.489 25.199", "Si -0.019 3.600 25.834", "C -0.022 3.602 27.727", "Si 1.516 4.491 28.352", "C 1.513 4.492 30.229", "Si -0.026 0.050 30.871", "C 4.605 0.930 17.646", "Si -0.012 1.819 18.274", "C -0.014 1.820 20.159", "Si 1.524 2.709 20.794", "C 1.522 2.710 22.686", "Si -0.017 1.822 23.314", "C -0.019 1.823 25.199", "Si 4.597 0.935 25.834", "C 4.594 0.937 27.727", "Si -0.022 1.825 28.352", "C -0.026 1.827 30.229", "Si 1.513 2.716 30.870", "Ti 1.511 4.494 32.909", "C 3.049 3.606 34.034", "Ti 3.048 0.053 35.343", "C 1.510 4.494 36.546", "Ti 1.509 0.941 37.797", "Ti -0.028 1.828 32.909", "C 1.510 0.940 34.034", "Ti -1.568 2.718 35.343", "C -0.029 1.829 36.546", "Ti 3.048 3.606 37.797", "C 3.066 3.596 17.646", "Si -1.551 4.484 18.274", "C -1.553 4.486 20.159", "Si 3.063 0.044 20.794", "C 3.061 0.045 22.686", "Si -1.556 4.487 23.314", "C -1.558 4.489 25.199", "Si 3.058 3.600 25.834", "C 3.056 3.602 27.727", "Si -1.561 4.491 28.352", "C -1.564 4.492 30.229", "Si 3.052 0.051 30.871", "C 1.527 0.930 17.646", "Si 3.066 1.819 18.274", "C 3.064 1.820 20.159", "Si -1.553 2.709 20.794", "C -1.556 2.710 22.686", "Si 3.061 1.822 23.314", "C 3.058 1.823 25.199", "Si 1.519 0.935 25.834", "C 1.517 0.937 27.727", "Si 3.055 1.825 28.352", "C 3.052 1.827 30.229", "Si -1.565 2.716 30.870", "Ti -1.567 4.494 32.909", "C -0.029 3.606 34.034", "Ti -0.030 0.053 35.343", "C -1.568 4.494 36.546", "Ti 4.587 0.941 37.797", "Ti 3.050 1.828 32.909", "C 4.588 0.940 34.034", "Ti 1.509 2.718 35.343", "C 3.049 1.829 36.546", "Ti -0.030 3.606 37.797", "C 1.513 2.716 39.039", "Ti -1.564 4.492 40.267", "C 3.052 0.050 39.039", "Ti -0.025 1.827 40.267", "C -1.565 2.716 39.039", "Ti 1.514 4.492 40.267", "C -0.026 0.051 39.038", "Ti 3.053 1.827 40.267", "C -0.021 3.601 41.528", "Ti -0.016 0.044 42.747", "C -1.553 4.486 44.020", "Ti 4.611 0.927 45.234", "C -0.009 0.040 46.515", "Ti 3.076 1.813 47.732", "C 4.615 0.924 48.978", "C 1.518 0.936 41.528", "Ti -1.554 2.710 42.747", "C -0.014 1.820 44.020", "Ti 3.073 3.592 45.234", "C -1.547 2.706 46.515", "Ti 1.538 4.478 47.732", "C 3.077 3.590 48.978", "C 3.057 3.601 41.528", "Ti 3.062 0.044 42.747", "C 1.525 4.486 44.020", "Ti 1.534 0.927 45.234", "C 3.069 0.040 46.515", "Ti -0.001 1.813 47.732", "C 1.538 0.924 48.978", "C 4.596 0.936 41.528", "Ti 1.523 2.710 42.747", "C 3.064 1.820 44.020", "Ti -0.005 3.592 45.234", "C 1.530 2.706 46.515", "Ti -1.540 4.478 47.732", "C -0.001 3.590 48.978"], "doped": ["C -0.002 3.590 7.802", "Si 1.537 4.479 8.392", "C 1.535 4.480 10.277", "Si -0.004 0.038 10.912", "C -0.006 0.039 12.803", "Si 1.532 4.482 13.431", "C 1.530 4.483 15.316", "Si -0.009 3.595 15.950", "C 1.537 0.925 7.801", "Si 3.076 1.813 8.392", "C 3.074 1.815 10.277", "Si -1.543 2.703 10.912", "C -1.545 2.705 12.803", "Si 3.071 1.816 13.431", "C 3.069 1.818 15.315", "Si 1.530 0.929 15.950", "C 3.076 3.590 7.802", "Si -1.540 4.479 8.392", "C -1.543 4.480 10.277", "Si 3.073 0.038 10.912", "C 3.071 0.039 12.803", "Si -1.546 4.482 13.431", "C -1.547 4.483 15.316", "Si 3.069 3.595 15.950", "C 4.615 0.925 7.802", "Si -0.002 1.813 8.392", "C -0.004 1.815 10.277", "Si 1.534 2.703 10.912", "C 1.532 2.705 12.803", "Si -0.007 1.816 13.431", "C -0.009 1.818 15.315", "Si 4.607 0.929 15.950", "H -0.002 3.590 6.702", "H 1.537 0.925 6.701", "H 3.076 3.590 6.702", "H 4.615 0.925 6.702", "C -0.011 3.596 17.842", "Si 1.528 4.485 18.469", "C 1.526 4.486 20.354", "Si -0.014 0.044 20.990", "C -0.016 0.045 22.883", "Si 1.521 4.486 23.509", "C 1.518 4.486 25.394", "Si -0.019 3.600 26.044", "C -0.021 3.601 27.953", "Si 1.533 4.498 28.557", "C 1.621 4.551 30.443", "B -0.023 0.048 30.849", "C 4.606 0.930 17.841", "Si -0.011 1.819 18.469", "C -0.013 1.820 20.354", "Si 1.525 2.709 20.988", "C 1.523 2.710 22.879", "Si -0.016 1.824 23.508", "C -0.018 1.826 25.394", "Si 4.599 0.934 26.022", "C 4.598 0.934 27.909", "Si -0.021 1.807 28.557", "C -0.023 1.704 30.442", "Si 1.513 2.715 30.972", "Ti 1.519 4.496 32.890", "C 3.052 3.606 34.016", "Ti 3.050 0.040 35.346", "C 1.513 4.494 36.537", "Ti 1.510 0.940 37.794", "Ti -0.026 1.819 32.889", "C 1.511 0.937 34.016", "Ti -1.557 2.721 35.346", "C -0.027 1.826 36.537", "Ti 3.049 3.605 37.793", "C 3.067 3.596 17.841", "Si -1.550 4.485 18.469", "C -1.552 4.486 20.354", "Si 3.064 0.044 20.988", "C 3.062 0.045 22.879", "Si -1.553 4.486 23.508", "C -1.554 4.486 25.394", "Si 3.059 3.602 26.022", "C 3.057 3.603 27.909", "Si -1.575 4.498 28.557", "C -1.666 4.551 30.442", "Si 3.055 0.046 30.971", "C 1.528 0.930 17.841", "Si 3.066 1.819 18.469", "C 3.064 1.820 20.354", "Si -1.552 2.709 20.988", "C -1.555 2.710 22.879", "Si 3.061 1.822 23.506", "C 3.059 1.823 25.390", "Si 1.519 0.934 26.022", "C 1.516 0.935 27.909", "Si 3.057 1.824 28.511", "C 3.054 1.825 30.381", "Si -1.560 2.715 30.971", "Ti -1.572 4.496 32.890", "C -0.026 3.604 34.022", "Ti -0.028 0.051 35.336", "C -1.568 4.494 36.536", "Ti 4.588 0.940 37.794", "Ti 3.052 1.826 32.952", "C 4.592 0.937 34.018", "Ti 1.502 2.721 35.346", "C 3.050 1.828 36.536", "Ti -0.029 3.605 37.801", "C 1.513 2.715 39.033", "Ti -1.564 4.492 40.264", "C 3.052 0.049 39.033", "Ti -0.025 1.826 40.264", "C -1.564 2.715 39.033", "Ti 1.514 4.492 40.264", "C -0.026 0.050 39.033", "Ti 3.052 1.826 40.264", "C -0.021 3.601 41.526", "Ti -0.016 0.044 42.744", "C -1.553 4.485 44.019", "Ti 4.611 0.927 45.233", "C -0.009 0.040 46.513", "Ti 3.076 1.813 47.732", "C 4.615 0.925 48.978", "C 1.518 0.935 41.525", "Ti -1.555 2.709 42.744", "C -0.014 1.820 44.018", "Ti 3.072 3.592 45.233", "C -1.547 2.705 46.513", "Ti 1.538 4.478 47.732", "C 3.077 3.590 48.978", "C 3.057 3.601 41.525", "Ti 3.062 0.044 42.744", "C 1.525 4.485 44.018", "Ti 1.534 0.926 45.233", "C 3.069 0.040 46.513", "Ti -0.001 1.813 47.732", "C 1.538 0.925 48.978", "C 4.596 0.935 41.525", "Ti 1.523 2.709 42.744", "C 3.063 1.820 44.019", "Ti -0.005 3.592 45.233", "C 1.530 2.705 46.513", "Ti -1.540 4.478 47.732", "C -0.001 3.590 48.978"]}, "notes_on_the_results": {"warnings": ["The clean cell has a built-in field, so its band edges are followed to the boundary, and in r²SCAN its barriers change by 0.02 eV for each Å by which that is placed differently.", "In r²SCAN a site about halfway to the interior of 4H-SiC differs from the like site there by −0.46 eV, so that reference depends on its depth or its neighbours.", "In r²SCAN the segregation energy from 4H-SiC changes by +0.84 eV at the lower density, so the main value isn't a lone dopant's.", "With spin, a site in the third atomic layer of 4H-SiC kept a moment, but the metal turned magnetic too. It is given without spin, and so lies somewhat too high."]}, "run_times": ["r²SCAN relaxation in our DFT code, 17 runs (140 atoms): 118 to 519 s each on 16 vCPUs (AMD EPYC).", "search of the dopant's sites with the learned potential PET-MAD (140 atoms): 331 s on 16 vCPUs (AMD EPYC).", "r²SCAN single point in our DFT code, 18 runs (140 atoms): 85 to 1,142 s each on 16 vCPUs (AMD EPYC).", "HSE06 single point in our DFT code, 8 runs (140 atoms): 240 to 454 s each on 32 vCPUs (AMD EPYC).", "r²SCAN relaxation in our DFT code, 3 runs (560 atoms): 192 to 925 s each on 32 vCPUs (AMD EPYC).", "r²SCAN single point in our DFT code, 3 runs (560 atoms): 202 to 877 s each on 32 vCPUs (AMD EPYC).", "r²SCAN band edges of a bulk crystal in our DFT code, 2 runs (8 atoms): 7 s each on 16 vCPUs (AMD EPYC).", "HSE06 band edges of a bulk crystal in our DFT code (8 atoms): 13 s on 16 vCPUs (AMD EPYC)."]}